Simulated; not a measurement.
{"formula": "BiInV2O8", "space_group": "P-3m1", "property": "relaxed structure and formation energy", "method": {"name": "r²SCAN", "program": "dft", "known_error": "On oxides and halides in our tests, it missed measured formation enthalpies by 0.07 eV per atom and volumes by 1% on average. Its competing phases and elements may have used any of our builds. Put on one zero, their energies agreed within 0.13 meV per atom in nine of ten, but about one magnetic run in fifty ended in another state."}, "notes": ["A learned potential took the relaxation's first steps, and DFT finished it. No distortion of lower symmetry was looked for, except any that an order of spins or orbitals brings, so the crystal may be unstable against one.", "The values with spin–orbit coupling rest on a further run, with no atom moved. All the others leave it out. In our tests on four compounds of Pb, formation energies lay 0.12 eV per atom below measured enthalpies on average without the coupling, and 0.03 below with it.", "The hull is built from a list of measured and predicted phases of these elements, in the same method. Most of those were relaxed by a learned potential and then loosely by DFT, which in a few left the potential's cell as it was.", "In our tests the cohesive energies of 22 transition metals missed by 0.4 eV per atom on average, and a compound carries its elements' errors in proportion.", "Without spin–orbit coupling, which lowers free atoms of Tl, Pb, Bi and Po, the cohesive energy is too high.", "A label such as O1 counts that element's sites, in the structure's order.", "Our list of phases has no other structure of this formula, so none was compared.", "With spin–orbit coupling a gap in r²SCAN is usually too narrow, so it needn't be nearer the real one than the gap without."], "values": {"formation_energy_eV_per_atom": -2.111, "energy_above_hull_meV_per_atom": 87, "cohesive_energy_eV_per_atom": 5.17, "band_gap_eV": 3.15, "gap_is_direct": false, "least_direct_gap_eV": 3.39, "density_g_per_cm3": 5.08, "volume_Å3_per_atom": 15.08, "magnetic_order": "none", "formation_energy_with_spin_orbit_eV_per_atom": -2.066, "band_gap_with_spin_orbit_eV": 2.63, "least_direct_gap_with_spin_orbit_eV": 2.85, "dimensions_of_bonding": 3, "is_polar": false, "nearest_neighbours_Å": {"V–O": 1.62, "In–O": 2.15, "Bi–O": 2.41}, "neighbours": {"Bi": "6 O at 2.41 Å", "In": "6 O at 2.15 Å [InO₆ octahedron, angles 79 to 101°]", "V": "4 O (1 at 1.62 and 3 at 1.75 Å) [VO₄ tetrahedron, angles 106 to 113°]", "O1": "1 V at 1.62 Å", "O2": "1 V at 1.75 Å, 1 In at 2.15 Å (V–O–In 154°) and 1 Bi at 2.41 Å"}, "shortest_distances_of_other_pairs_Å": {"Bi–In": 3.26, "Bi–V": 3.53, "In–V": 3.8}, "lowest_mixture_of_other_formulas": [{"formula": "BiVO4", "space_group": "I4_1/a", "share_of_atoms": 0.5, "formation_energy_eV_per_atom": -2.116, "structure_is_from": "the Materials Project"}, {"formula": "InVO4", "space_group": "Cmcm", "share_of_atoms": 0.5, "formation_energy_eV_per_atom": -2.281, "structure_is_from": "the Materials Project"}], "energy_above_that_mixture_meV_per_atom": 87}, "structure": {"cell": {"a": 5.658, "c": 6.529}, "sites": [["Bi", "1a", 0, 0, 0], ["In", "1b", 0, 0, 0.5], ["V", "2d", "1/3", "2/3", 0.2037], ["O", "2d", "1/3", "2/3", 0.9563], ["O", "6i", 0.1618, 0.8382, 0.278]], "relaxed_in": "r²SCAN", "before_relaxation": {"source": "a calculated one from the Alexandria database", "space_group": "P-3m1", "cell": {"a": 5.766, "c": 6.566}, "sites": [["Bi", "1a", 0, 0, 0], ["In", "1b", 0, 0, 0.5], ["V", "2d", "1/3", "2/3", 0.2032], ["O", "2d", "1/3", "2/3", 0.9526], ["O", "6i", 0.161, 0.839, 0.2762]]}}, "notes_on_the_results": {"notes": ["Through its 6 O, Bi shares faces with 2 In, and corners with 6 V. Through its 6 O, In shares faces with 2 Bi, and corners with 6 V. Through its 4 O, V shares corners with 3 Bi and 3 In.", "The formation energy is relative to rhombohedral Bi, tetragonal In, bcc V and O₂ molecules.", "No moments survive from a start with parallel spins.", "The band gap is indirect, from H to Γ. The least direct gap lies at A.", "Without spin–orbit coupling, a wide gap in r²SCAN of an oxide of Bi is typically within about 10% of the measured edge of absorption."]}, "run_times": {"relaxation_and_ground_state": ["The learned potential PET-OMat, first guess at the structure, which DFT may not use (12 atoms): 12 s on 4 vCPUs (AMD EPYC).", "r²SCAN single point, 3 runs (12 atoms): from 5 s (36 k-points) to 11 s (288 k-points) on 4 vCPUs (AMD EPYC), summing to 25 s.", "r²SCAN relaxation (12 atoms, 4×4×4 k-mesh, 7 steps): 12 s on 4 vCPUs (AMD EPYC).", "r²SCAN single point with band energies, 3 runs (12 atoms, 4×4×4 k-mesh): from 10 s (bands at 42 k-points) to 16 s (bands at 79 k-points) on 4 vCPUs (AMD EPYC), summing to 36 s.", "r²SCAN+SOC single point with band energies (12 atoms, 36 k-points, bands at 10 k-points): 12 s on 4 vCPUs (AMD EPYC).", "r²SCAN+SOC single point with band energies (12 atoms, 36 k-points, with a search for the band edges over many further k-points): 8 s on 16 vCPUs (AMD EPYC).", "Together these used 8.6 vCPU-minutes."]}}